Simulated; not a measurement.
{"subject": "A step of wet etching: the In–P bond of In(OH)₂(H₂O)–PH₂, attacked in water by OH⁻, with 3 further water molecules", "context": "The cluster is a free molecule that stands for one site of InP, with no lattice to hold it. A metal starts with at most four neighbours here, fewer than it has in many solids, and so may react far more easily than its film. Its levels include its uptake of water, which is taken to be fast, so they aren't like for like with a nonmetal's. It can take up only the case's own few waters, which it shares with any second metal, so it may still have too few. The etchant is met in TMAH, KOH and ammonia baths. Clusters and etchants are crossed systematically, so this needn't be a workable etch, and one step's rate isn't a film's etch rate.", "cluster_smiles": "[OH][In:1]([OH])(<-[OH2])[PH2:2]", "etchant_smiles": "[OH-:3]", "numbered_atoms": "1 is the centre, 2 leaves it, and 3 or an atom like it attacks. Protons on N, O, S and halogens are free to move, so the names are of the starting forms.", "total_charge": -1, "method": {"search": "A learned potential (OrbMol-v2), with a correction for the solvent that we fitted to DFT, searched at random for the complexes, intermediates and saddles, with protons passing directly or by way of the other molecules. It kept only paths on which the named etchant breaks the named bond, though a water may bind the centre too, and which leave the cluster's other bonds whole. So an attack by another of the molecules, on another bond or on a capping group may be faster. Most of that search ran on a quicker network that we taught to copy the potential, which then refined the lowest. A second search tried more of the waters on each metal, and other ways of sharing them and their protons, at the minima and saddles of the likelier paths, and a third did so again at those that then seemed to decide the barrier. DFT converged those that seemed clearly lower, and ωB97M-V chose among them. B3LYP-D4 binds each of a metal's ligands about 10 kJ/mol more weakly than ωB97M-V. That, and its liking for H₃O⁺, were then allowed for in choosing those forms, the paths and the side wells. All structures are closed shells, so no path by way of radicals, or of the solid's own electrons and holes, was searched.", "structures_and_vibrations": "B3LYP-D4 in PySCF, in a C-PCM continuum of water with SMD's radii (but at least 2 Å for metals), then converged the lowest candidates, followed each saddle downhill to both its ends by relaxations in short steps, and gave the vibrations, by differences of its forces. Its basis is def2-SVP on H to F, and def2-TZVP on heavier atoms without the main groups' f functions, with diffuse functions on N, chalcogens and halogens. Every structure, vibration and energy here is from DFT or beyond. ", "energies": "Final energies are single points by PySCF, in the def2-TZVPD basis with density fitting, in SMD's continuum of water at 25 °C, with SMD18's radii for Br and I and at least 2 Å for each metal. Elements past Kr have def2's scalar-relativistic core potentials, and there is no other relativity, no spin–orbit coupling and no counterpoise correction. The second continuum is C-PCM, with 1.2 times the van der Waals radii (1.32 Å for H, and at least 2.4 Å for metals) and no surface tensions. The values in a vacuum are on the same structures. There most ions with two or more negative charges don't bind their last electrons, which only the basis holds in. CCSD(T) is a composite estimate of its basis limit in a vacuum, with ωB97M-V's solvation energy added: Hartree–Fock in quadruple zeta, MP2's correlation extrapolated from triple and quadruple zeta (both by PySCF), and Psi4's DLPNO-CCSD(T) less its local MP2 in triple zeta, with its normal cut-offs, but for a tight one on pairs and looser ones on triples. The bases are jun-cc-pV(n+d)Z for H, B to F and Al to Cl, cc-pwCVnZ for the d block, and aug-cc-pwCVnZ less its highest diffuse shell for the heavier p block, with core potentials from Cu on. The d block's outer cores and the heavier p block's d shells are correlated, and other cores are frozen. On 14 small reactions of ours, the local approximation was 0.014 eV (0.6% of their mean size) from canonical CCSD(T) on average, and at most 0.04 eV (3%), and bound every complex a little too weakly.", "charges_and_bond_orders": "Charges, Wiberg's bond orders (both in intrinsic atomic orbitals) and frontier levels are ωB97M-V's in SMD. Atoms are numbered by their lines in that point's own structure, and angles are in degrees.", "free_energies": "A free energy adds to each method's energy the zero-point and thermal terms of a rigid rotor and harmonic oscillator, with Grimme's free-rotor entropy for soft modes, at 1 mol/L. Each state is the lowest arrangement that was found for it, with no symmetry number or entropy of conformers, so values are for one bond. Changes of conformer and of hydrogen bonds, the moves of protons away from an intermediate's centre or within the reactants' and products' complexes, and a metal's uptake of water are all taken to be fast.", "barriers_and_rates": "The barrier is the largest rise in free energy along the path, from the separate reactants, their complex, or any intermediate that is reached before that rise's top. B3LYP-D4, with estimated thermal terms, judges which minima off the path are so reached. But where such a minimum seemed deep enough to raise the barrier, and its way in lay within about 30 kJ/mol of that top, ωB97M-V at 25 °C settles it for all methods. Every method's barrier is along the path that is lowest by ωB97M-V, which needn't be its own lowest. Rates are Eyring's, with no tunnelling or recrossing. The continuum is that of pure water at 25 °C at every temperature, which is a rough stand-in for a hot or concentrated bath, and its own entropy is counted in the energy. Bringing molecules together costs a gas's entropy here, so a barrier from the separate reactants probably grows too fast with temperature, by roughly 15 kJ/mol in 100 K, and these rates give no reliable activation energy."}, "known_errors": "These calculations missed their check against measurements, in every method. On 31 measured rates of molecules in water, ωB97M-V's barriers are 13 kJ/mol (17%) off on average, which is over a hundredfold in rate. It orders 49 of 53 clearly different pairs of molecules' rates rightly, but its differences are about as far off as the measured ones are large. Against 19 etch rates of Si, Ge and their compounds, each taken as one site's barrier, it's 27 kJ/mol (30%) off, and orders only 16 of 21 clear pairs rightly, so it doesn't predict selectivities. Its 22 activation energies are 30 kJ/mol (51%) too low on average. No molecule tested an oxidation, fluoride's attack on Si, or any bond of Si or Ge but Si–O, and nothing tested HfO₂, ZrO₂, a low-k film or any III–V compound but AlN. For metals, ωB97M-V's barriers are 15 kJ/mol (29%) too low on average for eight exchanges on dissolved Al and Ga. Against nine etch rates of metals' oxides they are 44 (54%) too low, and order only 8 of 14 clear pairs rightly. Water's own path also runs in such a bath, so a barrier above water's doesn't mean that this etchant slows the step. In our own tests, three new searches in place of the one, with an earlier and less thorough way of following them up, moved 102 barriers by 4 kJ/mol (6%) on average, 13 of them by over 10, and by at most 26. Converging and vibrating the structures again in a triple-zeta basis on every atom moved 21 smaller cases' barriers by 1.2 kJ/mol (1.4%) on average, and by at most 4. The forces leave out the grid's response. Adding it, on a finer grid, moved 34 structures' free energies by 0.3 kJ/mol on average (0.4% of a typical barrier), and by at most 3.", "separate_reactants": {"about": "The zero of every level is the cluster alone at 1 mol/L, and the etchant together with its waters at 1 mol/L, each in the continuum. Its metal has taken up no more water there, so the other levels include any that it then binds.", "cluster": {"centre": "In2", "centre's_charge": 1.38, "centre's_neighbours": [{"atoms": "In2–P5", "group": "PH₂, which leaves", "length_ang": 2.504, "bond_order": 0.9, "charge": -0.27}, {"atoms": "In2–O1", "group": "OH", "length_ang": 2.073, "bond_order": 0.56, "charge": -1.01, "hydrogen_bonds_accepted": 0, "angle_from_the_leaving_atom": 126}, {"atoms": "In2–O3", "group": "OH", "length_ang": 2.071, "bond_order": 0.56, "charge": -1.01, "hydrogen_bonds_accepted": 0, "angle_from_the_leaving_atom": 129}, {"atoms": "In2–O4", "group": "OH₂", "length_ang": 2.327, "bond_order": 0.24, "charge": -0.73, "hydrogen_bonds_accepted": 0, "angle_from_the_leaving_atom": 102}], "highest_filled_eV": -9.118, "lowest_empty_eV": 0.24}, "etchant_with_its_waters": {"molecules": "OH⁻ + 3 H₂O", "highest_filled_eV": -9.85}}, "mechanism": "hydrolysis, in which the metal's uptake of water isn't counted as a step of its own", "lowest_path_found": [{"point": "the reactants' complex", "molecules": "InH₅PO₃⁻ + 4 H₂O", "free_energy_at_25_C_kJ_per_mol": {"ωB97M-V": -37.0, "PBE0-D3(BJ)": -38.9, "r²SCAN-D4": -42.7, "LC-ωPBE-D3(BJ)": -33.0, "CCSD(T)": -38.4, "ωB97M-V in C-PCM": -59.0}, "energy_without_thermal_terms_by_ωB97M-V_kJ_per_mol": -119.1, "centre": "In2", "centre's_charge": 1.34, "centre's_neighbours": [{"atoms": "In2–P5", "group": "PH₂, which leaves", "length_ang": 2.522, "bond_order": 0.88, "charge": -0.29}, {"atoms": "In2–O1", "group": "OH", "length_ang": 2.123, "bond_order": 0.46, "charge": -0.91, "hydrogen_bonds_accepted": 2, "angle_from_the_leaving_atom": 117}, {"atoms": "In2–O3", "group": "OH", "length_ang": 2.111, "bond_order": 0.49, "charge": -0.96, "hydrogen_bonds_accepted": 1, "angle_from_the_leaving_atom": 117}, {"atoms": "In2–O4", "group": "OH", "length_ang": 2.108, "bond_order": 0.5, "charge": -0.97, "hydrogen_bonds_accepted": 1, "angle_from_the_leaving_atom": 119}]}, {"point": "saddle 1", "what": "Between the two ends of its descents, In2–P5 breaks.", "unstable_mode_per_cm": "78i", "that_mode_mostly_changes": ["In2–P5"], "free_energy_at_25_C_kJ_per_mol": {"ωB97M-V": 67.0, "PBE0-D3(BJ)": 72.7, "r²SCAN-D4": 57.5, "LC-ωPBE-D3(BJ)": 75.4, "CCSD(T)": 70.1, "ωB97M-V in C-PCM": 46.6}, "energy_without_thermal_terms_by_ωB97M-V_kJ_per_mol": -11.0, "centre": "In2", "centre's_charge": 1.52, "centre's_neighbours": [{"atoms": "In2–P5", "group": "PH₂, which leaves", "length_ang": 3.533, "bond_order": 0.17, "charge": -0.65}, {"atoms": "In2–O1", "group": "OH", "length_ang": 2.071, "bond_order": 0.57, "charge": -1.01, "hydrogen_bonds_accepted": 0, "angle_from_the_leaving_atom": 78}, {"atoms": "In2–O3", "group": "OH₂", "length_ang": 2.325, "bond_order": 0.26, "charge": -0.76, "hydrogen_bonds_accepted": 0, "angle_from_the_leaving_atom": 115}, {"atoms": "In2–O4", "group": "OH", "length_ang": 2.105, "bond_order": 0.49, "charge": -0.96, "hydrogen_bonds_accepted": 1, "angle_from_the_leaving_atom": 155}, {"atoms": "In2–O7", "group": "OH", "length_ang": 2.089, "bond_order": 0.51, "charge": -0.94, "hydrogen_bonds_accepted": 1, "angle_from_the_leaving_atom": 75}, {"atoms": "In2–O8", "group": "OH₂", "length_ang": 2.363, "bond_order": 0.23, "charge": -0.75, "hydrogen_bonds_accepted": 0, "angle_from_the_leaving_atom": 62}]}, {"point": "intermediate 1", "what": "an intermediate with the bond broken, and no new group other than water on the metal", "molecules": "InH₇O₅ + H₂P⁻ + 2 H₂O", "free_energy_at_25_C_kJ_per_mol": {"ωB97M-V": 54.2, "PBE0-D3(BJ)": 59.1, "r²SCAN-D4": 46.1, "LC-ωPBE-D3(BJ)": 60.2, "CCSD(T)": 55.2, "ωB97M-V in C-PCM": 36.0}, "energy_without_thermal_terms_by_ωB97M-V_kJ_per_mol": -18.0, "centre": "In2", "centre's_charge": 1.57, "centre's_neighbours": [{"atoms": "In2–P5", "group": "PH₂, which leaves", "length_ang": 4.24, "bond_order": 0.05, "charge": -0.68}, {"atoms": "In2–O1", "group": "OH", "length_ang": 2.087, "bond_order": 0.51, "charge": -0.95, "hydrogen_bonds_accepted": 1, "angle_from_the_leaving_atom": 69}, {"atoms": "In2–O3", "group": "OH₂", "length_ang": 2.299, "bond_order": 0.27, "charge": -0.76, "hydrogen_bonds_accepted": 0, "angle_from_the_leaving_atom": 47}, {"atoms": "In2–O4", "group": "OH", "length_ang": 2.064, "bond_order": 0.58, "charge": -1.01, "hydrogen_bonds_accepted": 0, "angle_from_the_leaving_atom": 136}, {"atoms": "In2–O7", "group": "OH", "length_ang": 2.089, "bond_order": 0.51, "charge": -0.95, "hydrogen_bonds_accepted": 1, "angle_from_the_leaving_atom": 69}, {"atoms": "In2–O8", "group": "OH₂", "length_ang": 2.322, "bond_order": 0.27, "charge": -0.76, "hydrogen_bonds_accepted": 0, "angle_from_the_leaving_atom": 133}], "imaginary_modes_counted_as_real_per_cm": ["14i"]}, {"point": "saddle 2", "what": "Between the two ends of its descents, H16 moves from O6 to P5.", "unstable_mode_per_cm": "1148i", "that_mode_mostly_changes": ["O6–H16", "P5–H16"], "free_energy_at_25_C_kJ_per_mol": {"ωB97M-V": 64.9, "PBE0-D3(BJ)": 58.8, "r²SCAN-D4": 48.6, "LC-ωPBE-D3(BJ)": 63.7, "CCSD(T)": 64.2, "ωB97M-V in C-PCM": 49.3}, "energy_without_thermal_terms_by_ωB97M-V_kJ_per_mol": 3.9, "centre": "In2", "centre's_charge": 1.6, "centre's_neighbours": [{"atoms": "In2–P5", "group": "PH₂, which leaves", "length_ang": 4.114, "bond_order": 0.04, "charge": -0.48}, {"atoms": "In2–O1", "group": "OH", "length_ang": 2.059, "bond_order": 0.6, "charge": -1.0, "hydrogen_bonds_accepted": 0, "angle_from_the_leaving_atom": 83}, {"atoms": "In2–O3", "group": "OH", "length_ang": 2.078, "bond_order": 0.53, "charge": -0.95, "hydrogen_bonds_accepted": 1, "angle_from_the_leaving_atom": 88}, {"atoms": "In2–O4", "group": "OH", "length_ang": 2.074, "bond_order": 0.54, "charge": -0.94, "hydrogen_bonds_accepted": 1, "angle_from_the_leaving_atom": 151}, {"atoms": "In2–O6", "group": "OH₂", "length_ang": 2.129, "bond_order": 0.41, "charge": -0.84, "hydrogen_bonds_accepted": 0, "angle_from_the_leaving_atom": 44}], "other_changing_bonds": [{"atoms": "P5–H16", "length_ang": 1.784, "bond_order": 0.48}, {"atoms": "O6–H16", "length_ang": 1.203, "bond_order": 0.43}]}, {"point": "the products' complex", "molecules": "InH₄O₄⁻ + H₃P + 3 H₂O", "free_energy_at_25_C_kJ_per_mol": {"ωB97M-V": -6.0, "PBE0-D3(BJ)": 4.1, "r²SCAN-D4": -4.3, "LC-ωPBE-D3(BJ)": -6.0, "CCSD(T)": -9.2, "ωB97M-V in C-PCM": -19.4}, "energy_without_thermal_terms_by_ωB97M-V_kJ_per_mol": -69.6, "centre": "In2", "centre's_charge": 1.57, "centre's_neighbours": [{"atoms": "In2–P5", "group": "PH₃, which leaves", "length_ang": 4.109, "bond_order": 0.04, "charge": 0.06}, {"atoms": "In2–O1", "group": "OH", "length_ang": 2.084, "bond_order": 0.53, "charge": -0.95, "hydrogen_bonds_accepted": 1}, {"atoms": "In2–O3", "group": "OH", "length_ang": 2.085, "bond_order": 0.52, "charge": -0.96, "hydrogen_bonds_accepted": 1}, {"atoms": "In2–O4", "group": "OH", "length_ang": 2.074, "bond_order": 0.58, "charge": -1.01, "hydrogen_bonds_accepted": 0}, {"atoms": "In2–O6", "group": "OH", "length_ang": 2.083, "bond_order": 0.52, "charge": -0.96, "hydrogen_bonds_accepted": 1}], "imaginary_modes_counted_as_real_per_cm": ["18i"]}], "barrier": {"at_25_C_kJ_per_mol": {"ωB97M-V": 103.9, "PBE0-D3(BJ)": 111.6, "r²SCAN-D4": 100.2, "LC-ωPBE-D3(BJ)": 108.4, "CCSD(T)": 108.5, "ωB97M-V in C-PCM": 108.3}, "range_over_the_methods_kJ_per_mol": 11.4, "that_range_as_percent_of_ωB97M-V's_barrier": 11, "by_ωB97M-V_it_runs": "from the reactants' complex to saddle 1", "its_parts_by_ωB97M-V_kJ_per_mol": {"energy_in_a_vacuum": 109.4, "the_continuum": -1.4, "zero_point_energy": -4.7, "thermal_enthalpy": -0.6, "minus_T_times_entropy": 1.3}, "the_same_rise_by_the_structures'_B3LYP-D4_kJ_per_mol": 128.5}, "rates": [{"celsius": 25, "barrier_by_ωB97M-V_kJ_per_mol": 103.9, "log10_of_the_rate_per_second_with_1_mol_per_L_of_etchant": {"ωB97M-V": -5.4, "PBE0-D3(BJ)": -6.8, "r²SCAN-D4": -4.8, "LC-ωPBE-D3(BJ)": -6.2, "CCSD(T)": -6.2, "ωB97M-V in C-PCM": -6.2}}, {"celsius": 80, "barrier_by_ωB97M-V_kJ_per_mol": 103.8, "log10_of_the_rate_per_second_with_1_mol_per_L_of_etchant": {"ωB97M-V": -2.5, "PBE0-D3(BJ)": -3.6, "r²SCAN-D4": -1.9, "LC-ωPBE-D3(BJ)": -3.1, "CCSD(T)": -3.2, "ωB97M-V in C-PCM": -3.1}}], "another_path": {"mechanism": "hydrolysis, in which the metal's uptake of water isn't counted as a step of its own", "points": ["the reactants' complex", {"point": "saddle 3", "what": "Between the two ends of its descents, H21 moves from O9 to P5.", "unstable_mode_per_cm": "142i", "that_mode_mostly_changes": ["O9–H21"], "free_energy_at_25_C_kJ_per_mol": {"ωB97M-V": 81.6, "PBE0-D3(BJ)": 75.9, "r²SCAN-D4": 69.2, "LC-ωPBE-D3(BJ)": 70.1, "CCSD(T)": 81.6, "ωB97M-V in C-PCM": 77.7}, "energy_without_thermal_terms_by_ωB97M-V_kJ_per_mol": 10.0, "centre": "In2", "centre's_charge": 1.46, "centre's_neighbours": [{"atoms": "In2–P5", "group": "PH₃, which leaves", "length_ang": 2.568, "bond_order": 0.63, "charge": 0.14}, {"atoms": "In2–O1", "group": "OH", "length_ang": 2.065, "bond_order": 0.59, "charge": -0.99, "hydrogen_bonds_accepted": 0, "angle_from_the_leaving_atom": 118}, {"atoms": "In2–O3", "group": "OH", "length_ang": 2.091, "bond_order": 0.5, "charge": -0.93, "hydrogen_bonds_accepted": 2, "angle_from_the_leaving_atom": 102}, {"atoms": "In2–O4", "group": "OH", "length_ang": 2.08, "bond_order": 0.54, "charge": -0.96, "hydrogen_bonds_accepted": 1, "angle_from_the_leaving_atom": 105}], "other_changing_bonds": [{"atoms": "P5–H21", "length_ang": 1.459, "bond_order": 0.86}, {"atoms": "O9–H21", "length_ang": 1.722, "bond_order": 0.11}]}, {"point": "intermediate 2", "what": "an intermediate with the bond whole, and no new group other than water on the metal", "molecules": "InH₇PO₄⁻ + 3 H₂O", "free_energy_at_25_C_kJ_per_mol": {"ωB97M-V": 4.3, "PBE0-D3(BJ)": 14.3, "r²SCAN-D4": 0.6, "LC-ωPBE-D3(BJ)": 2.6, "CCSD(T)": 3.6, "ωB97M-V in C-PCM": -12.6}, "energy_without_thermal_terms_by_ωB97M-V_kJ_per_mol": -66.0, "centre": "In2", "centre's_charge": 1.47, "centre's_neighbours": [{"atoms": "In2–P5", "group": "PH₃, which leaves", "length_ang": 2.965, "bond_order": 0.32, "charge": 0.16}, {"atoms": "In2–O1", "group": "OH", "length_ang": 2.085, "bond_order": 0.56, "charge": -1.01, "hydrogen_bonds_accepted": 0, "angle_from_the_leaving_atom": 89}, {"atoms": "In2–O3", "group": "OH", "length_ang": 2.099, "bond_order": 0.49, "charge": -0.96, "hydrogen_bonds_accepted": 1, "angle_from_the_leaving_atom": 86}, {"atoms": "In2–O4", "group": "OH", "length_ang": 2.132, "bond_order": 0.46, "charge": -0.96, "hydrogen_bonds_accepted": 1, "angle_from_the_leaving_atom": 174}, {"atoms": "In2–O6", "group": "OH", "length_ang": 2.104, "bond_order": 0.49, "charge": -0.97, "hydrogen_bonds_accepted": 1, "angle_from_the_leaving_atom": 79}], "imaginary_modes_counted_as_real_per_cm": ["32i"]}, {"point": "saddle 4", "what": "Between the two ends of its descents, In2–P5 breaks.", "unstable_mode_per_cm": "48i", "that_mode_mostly_changes": ["In2–P5"], "free_energy_at_25_C_kJ_per_mol": {"ωB97M-V": -4.6, "PBE0-D3(BJ)": 7.8, "r²SCAN-D4": -2.8, "LC-ωPBE-D3(BJ)": -3.8, "CCSD(T)": -6.2, "ωB97M-V in C-PCM": -23.1}, "energy_without_thermal_terms_by_ωB97M-V_kJ_per_mol": -67.9, "note": "By ωB97M-V, with the thermal terms, it lies under a neighbouring minimum, and so is no barrier from that side.", "centre": "In2", "centre's_charge": 1.54, "centre's_neighbours": [{"atoms": "In2–P5", "group": "PH₃, which leaves", "length_ang": 3.568, "bond_order": 0.13, "charge": 0.08}, {"atoms": "In2–O1", "group": "OH", "length_ang": 2.092, "bond_order": 0.51, "charge": -0.95, "hydrogen_bonds_accepted": 1, "angle_from_the_leaving_atom": 173}, {"atoms": "In2–O3", "group": "OH", "length_ang": 2.073, "bond_order": 0.58, "charge": -1.0, "hydrogen_bonds_accepted": 0, "angle_from_the_leaving_atom": 81}, {"atoms": "In2–O4", "group": "OH", "length_ang": 2.089, "bond_order": 0.51, "charge": -0.96, "hydrogen_bonds_accepted": 1, "angle_from_the_leaving_atom": 68}, {"atoms": "In2–O8", "group": "OH", "length_ang": 2.082, "bond_order": 0.52, "charge": -0.96, "hydrogen_bonds_accepted": 1, "angle_from_the_leaving_atom": 77}]}, "the products' complex"], "barrier_at_25_C_kJ_per_mol": {"ωB97M-V": 118.6, "PBE0-D3(BJ)": 114.8, "r²SCAN-D4": 111.9, "LC-ωPBE-D3(BJ)": 103.1, "CCSD(T)": 120.0, "ωB97M-V in C-PCM": 136.7}}, "net_reaction": {"about": "That bond's reaction with the neutral reagent, between separate molecules in the continuum with no explicit water, each at 1 mol/L but for water, which is pure. Against eight measured equilibria, ωB97M-V's net reactions are 28 kJ/mol (109%) too favourable for the four in which HF replaces a borate's OH, and 6 (47%) off on average for the rest.", "smiles": "O + [OH][In]([OH])(<-[OH2])[PH2] >> P + [OH][In]([OH])([OH])<-[OH2]", "free_energy_at_25_C_kJ_per_mol": {"ωB97M-V": 22.1, "PBE0-D3(BJ)": 33.1, "r²SCAN-D4": 24.9, "LC-ωPBE-D3(BJ)": 20.2, "CCSD(T)": 21.9, "ωB97M-V in C-PCM": 24.3}, "energy_without_thermal_terms_by_ωB97M-V_kJ_per_mol": 41.6}, "starts_in_the_search": 9689, "series": ["In(OH)₂(H₂O) bound to an element of group V, in which what changes is the group that leaves", "M(OH)₂(H₂O)–PH₂, in which what changes is the element M", "In(OH)₂(H₂O)–PH₂ with each etchant"], "structures_ang": {"the separate cluster": ["O -0.096 2.036 -0.997", "In -0.152 0.070 -0.342", "O -2.199 -0.235 -0.430", "O -0.206 0.541 1.936", "P 1.709 -1.598 -0.503", "H 0.818 2.290 -1.194", "H -2.398 -1.174 -0.298", "H -0.864 1.218 2.169", "H 0.638 0.872 2.288", "H 0.824 -2.685 -0.745", "H 1.926 -1.335 -1.884"], "the reactants' complex": ["O 0.165 -1.449 0.036", "In -1.541 -0.287 -0.463", "O -1.559 1.226 1.010", "O -0.703 0.829 -2.043", "P -3.700 -1.526 -0.865", "O 2.426 -0.716 -1.332", "O 0.965 1.902 1.569", "O 1.673 -0.762 2.124", "O 1.560 1.975 -1.169", "H -0.066 -2.390 0.024", "H -2.052 0.933 1.791", "H 0.696 1.620 -1.524", "H -1.364 1.440 -2.401", "H -3.792 -1.969 0.484", "H -3.041 -2.706 -1.310", "H 1.620 -1.067 -0.876", "H 1.337 1.029 1.826", "H 0.001 1.691 1.406", "H 2.581 -0.977 1.864", "H 1.108 -1.067 1.356", "H 2.274 0.254 -1.312", "H 1.411 2.016 -0.195"], "saddle 1": ["O 0.413 -2.089 -1.229", "In 0.463 -0.231 -0.316", "O -1.846 -0.149 -0.572", "O 0.679 1.226 -1.820", "P 1.580 -2.349 2.282", "O -1.759 1.405 -2.807", "O 0.263 0.885 1.438", "O 2.793 -0.452 0.007", "O -2.336 1.235 1.723", "H 1.058 -2.660 -0.784", "H -2.012 0.387 -1.391", "H -2.538 2.177 1.619", "H 1.393 0.973 -2.424", "H 0.198 -2.444 1.940", "H 1.350 -1.367 3.294", "H -1.836 0.895 -3.627", "H -1.333 1.175 1.724", "H 0.659 0.343 2.141", "H 2.630 -1.072 0.790", "H 3.174 0.356 0.391", "H -0.783 1.374 -2.563", "H -2.208 0.382 0.183"], "intermediate 1": ["O -0.846 -0.970 -1.337", "In -0.419 0.829 -0.372", "O -2.596 0.894 0.364", "O -0.739 2.627 -1.333", "P -2.709 -1.732 2.113", "O 1.462 -1.699 -2.371", "O 0.309 0.815 1.586", "O 1.761 0.723 -1.164", "O 2.890 0.377 1.288", "H -1.315 -1.546 -0.711", "H -2.767 1.653 0.946", "H 1.930 0.527 1.547", "H 0.082 2.909 -1.763", "H -1.470 -1.490 2.784", "H -2.096 -2.540 1.105", "H 1.382 -1.694 -3.337", "H 3.378 1.129 1.655", "H -0.236 0.194 2.098", "H 1.832 -0.126 -1.674", "H 2.340 0.610 -0.366", "H 0.531 -1.550 -2.023", "H -2.703 0.059 0.965"], "saddle 2": ["O -2.756 0.701 -1.793", "In -1.263 -0.302 -0.790", "O 0.543 -0.455 -1.807", "O -1.721 -2.266 -0.307", "P -0.135 3.505 0.289", "O -0.917 0.724 1.043", "O 2.534 0.380 -0.254", "O 1.286 -0.601 2.029", "O 0.237 -3.067 1.331", "H -2.564 1.651 -1.745", "H 0.497 0.046 -2.636", "H -2.581 -2.313 0.138", "H -0.143 0.296 1.498", "H 1.092 3.164 -0.356", "H -0.882 3.482 -0.927", "H -0.576 1.847 0.780", "H 2.421 1.339 -0.169", "H 1.800 0.097 -0.875", "H 1.823 -0.296 1.260", "H 0.981 -1.508 1.783", "H -0.507 -2.811 0.713", "H 0.832 -3.613 0.796"], "the products' complex": ["O 0.382 2.460 -1.237", "In -0.237 1.423 0.462", "O 1.420 0.448 1.269", "O -0.985 2.647 1.960", "P -1.280 -2.048 2.395", "O -1.649 0.111 -0.328", "O 1.659 -1.885 -0.137", "O 1.223 0.884 -3.194", "O -0.214 -1.278 -2.164", "H 1.020 3.150 -0.999", "H 1.229 0.219 2.192", "H -1.853 2.984 1.692", "H 0.287 -0.561 -2.616", "H -1.973 -2.593 3.508", "H -0.289 -1.390 3.169", "H 0.927 1.520 -2.477", "H 1.590 -1.052 0.398", "H 1.020 -1.744 -0.872", "H 0.864 1.246 -4.018", "H -0.500 -3.208 2.149", "H -1.847 -0.544 0.364", "H -0.794 -0.789 -1.518"], "saddle 3": ["O 1.909 1.370 -2.884", "In 0.766 0.236 -1.590", "O -0.993 1.213 -1.022", "O 0.361 -1.590 -2.499", "P 1.799 -0.376 0.680", "O -2.073 -0.606 0.777", "O -0.332 2.481 1.371", "O -0.833 -2.832 -0.342", "O -0.509 0.192 2.736", "H 2.122 2.218 -2.464", "H -1.427 1.644 -1.774", "H -1.530 -0.347 1.588", "H -0.245 -1.465 -3.246", "H 2.925 0.402 0.997", "H 2.309 -1.685 0.703", "H -1.806 0.055 0.096", "H -0.588 2.126 0.490", "H -0.400 1.684 1.972", "H -1.286 -2.066 0.085", "H -0.424 -2.444 -1.154", "H 0.867 -0.243 1.795", "H -0.612 0.034 3.685"], "intermediate 2": ["O 1.693 1.998 1.969", "In 0.518 0.775 0.755", "O 0.100 1.403 -1.203", "O -1.381 1.473 1.430", "P 2.998 -0.390 -0.378", "O 0.293 -1.247 1.292", "O -1.845 -0.287 -1.997", "O -0.256 -2.441 -1.093", "O -3.297 0.018 0.371", "H 2.627 1.748 1.908", "H 0.885 1.344 -1.768", "H -2.593 0.594 0.813", "H -1.420 1.444 2.397", "H 3.095 -1.797 -0.449", "H 3.373 -0.096 -1.709", "H -0.037 -2.055 -0.204", "H -1.119 0.360 -1.776", "H -2.451 -0.214 -1.224", "H -0.838 -1.756 -1.492", "H 4.245 -0.134 0.237", "H -0.513 -1.326 1.825", "H -4.079 0.585 0.296"], "saddle 4": ["O -1.064 2.493 -0.334", "In 0.556 1.196 -0.071", "O 2.265 2.363 -0.184", "O 0.464 -0.275 -1.552", "P 3.025 -1.340 0.381", "O -2.258 -0.818 1.457", "O -3.321 1.098 -0.294", "O 0.102 0.455 1.821", "O -0.969 -2.357 -0.540", "H -0.946 3.026 -1.135", "H 3.040 1.785 -0.117", "H -0.005 0.085 -2.320", "H 2.390 -2.591 0.176", "H 4.063 -1.852 1.204", "H 3.781 -1.379 -0.819", "H -2.711 -0.178 0.860", "H -2.482 1.645 -0.367", "H -3.432 0.691 -1.166", "H -1.393 -0.371 1.662", "H 0.806 -0.149 2.103", "H -0.438 -1.619 -0.940", "H -1.474 -1.910 0.175"]}, "run_times": ["search by a learned potential (OrbMol-v2) plus a model of solvation, 6 runs (11 to 22 atoms): 74 to 1,132 s each on 16 vCPUs (AMD EPYC, Intel Xeon).", "convergence of saddles, with the descents to their ends, by B3LYP-D4 in C-PCM water, in PySCF, 9 runs (22 atoms): 484 to 898 s each on 8 vCPUs (AMD EPYC, Intel Xeon).", "relaxation of the lowest candidates by B3LYP-D4 in C-PCM water, in PySCF, 7 runs (22 atoms): 40 to 419 s each on 8 vCPUs (AMD EPYC, Intel Xeon).", "vibrations by B3LYP-D4 in C-PCM water, in PySCF, 9 runs (22 atoms): 433 to 629 s each on 16 vCPUs (AMD EPYC, Intel Xeon).", "def2-TZVPD single points in PySCF, in four functionals in SMD water, and in ωB97M-V also in C-PCM and a vacuum, 19 runs (3 to 22 atoms): 18 to 784 s each on 4 vCPUs (AMD EPYC).", "relaxation of the lowest candidates by B3LYP-D4 in C-PCM water, in PySCF, 5 runs (3 to 11 atoms): 14 to 154 s each on 4 vCPUs (AMD EPYC, Intel Xeon).", "vibrations by B3LYP-D4 in C-PCM water, in PySCF, 5 runs (3 to 11 atoms): 7 to 196 s each on 4 vCPUs (AMD EPYC).", "search by a learned potential (OrbMol-v2) plus a model of solvation, 3 runs (3 to 10 atoms): 10 to 211 s each on 4 vCPUs (AMD EPYC)."]}